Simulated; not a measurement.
{"material": "amorphous Al₅₅Y₃₁Si₁₄ oxide", "family": "silicate glasses and oxynitrides", "design": {"base": "Al", "second": "Y", "second_percent": 31, "third": "Si", "third_percent": 14, "fourth": null, "fourth_percent": 0, "nitrogen": 0}, "nominal_atomic_percent": {"Al": 21.4, "O": 61.09, "Si": 5.45, "Y": 12.06}, "method": "One cell of this glass, which learned potentials quenched from the melt and DFT then relaxed. One cell's values scatter about the glass's. Springs kept the hot anions from pairing. So fast a quench leaves more disorder than a real glass has, and the composition may really crystallise or unmix. VASP then calculated the cells in r²SCAN+rVV10 at one k-point, without spin. A cell counts as relaxed if no force is over 0.15 eV/Å. A learned potential proposes how the ions follow a strain or a field, and directions in which it slides are pinned. That can leave one cell's modulus a fifth too high. The moduli are Voigt's averages, an upper bound. Neighbours are counted within 1.32 times the cation's usual distance to its three nearest anions, and their means are over the cations. The mean bond length averages each kind of bond's median. The formation energy is from the elements' crystals and molecules, whose runs had their own cutoff and k-meshes, with no correction. The electrons' responses are plain r²SCAN's. The spectrum is of independent electrons on a finer mesh, with the empty bands raised by HSE06's shift. Tauc's line is fitted where α is 30,000 to 200,000 per cm, and no gap is given where it ends well below the cells' lowest transitions. The index is at 633 nm, from ε∞ in a finite field, with that spectrum's dispersion.", "check_against_measurements": {"summary": "Against measurements on dense films and bulk glasses of oxides and oxynitrides, this method's mean error, and its root-mean-square error in a change, were: density 1% low and 5% (45 cases); Young's modulus 18% low and 21% (29 cases); index 1% high and 3% (34 cases); dielectric constant κ 3% low and 37% (76 cases); Tauc gap 13% low and 23% (31 cases, and 1 with no value). Over amorphous materials of all sorts, they were 1% high and 2% for 50 bond lengths, and 1% high and 13% for 53 coordination numbers. No formation energy or thermal conductivity was compared.", "properties": {"density": {"bar": "met", "least_change_taken_as_resolved": "12%"}, "Young's modulus": {"bar": "missed, with an error in a change of 21% (23% among films), against a bar of 11% and 64% for predicting no change", "least_change_taken_as_resolved": "26%"}, "refractive index": {"bar": "missed, with an error in a change of 4.1% among films, against a bar of 3.5% and 19% for predicting no change", "least_change_taken_as_resolved": "7%"}, "dielectric constant κ": {"bar": "missed, with an error in a change of 37% (45% among films), against a bar of 15% and 90% for predicting no change", "least_change_taken_as_resolved": "45%"}, "Tauc gap": {"bar": "missed, with an error in a change of 23%, against a bar of 9% and 39% for predicting no change", "least_change_taken_as_resolved": "26%"}, "mean bond length": {"bar": "missed, with an error in a change of 2.7% among films, against a bar of 2% and 22% for predicting no change", "least_change_taken_as_resolved": "4%"}, "mean coordination number": {"bar": "missed, with an error in a change of 13% (15% among films), against a bar of 10% and 69% for predicting no change", "least_change_taken_as_resolved": "17%"}}}, "atoms_in_the_cell": {"Al": 22, "O": 63, "Si": 6, "Y": 12}, "density_g_per_cm3": 3.706, "youngs_modulus_gpa": 128.42, "mean_coordination": 4.95, "mean_bond_length_angstrom": 1.977, "formation_energy_ev_per_atom": -3.403, "bulk_modulus_gpa": 99.408, "shear_modulus_gpa": 49.981, "failures": [], "structure_from_the_learned_potential": {"cubic_cell_side_angstrom": 10.852, "positions_angstrom": {"Al": [[8.124, 7.117, 7.795], [1.735, 2.485, 4.965], [10.227, 6.358, 5.882], [8.867, 0.785, 3.248], [7.334, 10.796, 0.745], [9.962, 6.275, 2.849], [4.844, 10.564, 2.673], [1.541, 7.966, 4.682], [4.207, 3.694, 7.121], [0.067, 8.089, 0.337], [5.371, 4.655, 4.208], [8.68, 9.389, 5.853], [6.386, 8.443, 9.831], [7.282, 1.395, 5.688], [1.53, 5.018, 7.249], [7.109, 5.281, 1.37], [5.246, 5.268, 9.68], [4.537, 1.814, 4.9], [0.234, 3.249, 2.265], [7.106, 6.551, 5.013], [2.628, 6.782, 10.307], [5.974, 9.512, 4.907]], "O": [[7.26, 10.522, 6.052], [5.359, 6.456, 4.52], [9.177, 7.689, 6.449], [5.687, 1.841, 6.274], [8.853, 0.125, 9.702], [10.509, 4.647, 3.11], [5.499, 4.302, 8.192], [8.38, 6.285, 3.718], [0.612, 6.514, 7.122], [8.833, 5.333, 1.122], [3.246, 5.19, 7.303], [6.586, 4.173, 2.711], [6.811, 6.59, 6.79], [4.488, 2.359, 3.168], [3.34, 2.389, 8.029], [0.56, 3.509, 0.586], [4.345, 3.683, 5.337], [8.511, 2.451, 6.281], [9.455, 4.812, 6.036], [3.518, 7.762, 0.621], [0.12, 6.951, 4.353], [9.947, 7.71, 1.768], [6.838, 1.406, 8.568], [0.321, 1.413, 5.19], [7.224, 9.075, 0.358], [9.011, 2.884, 9.07], [5.167, 0.191, 4.331], [7.869, 8.646, 8.701], [0.917, 10.64, 3.146], [0.865, 6.585, 10.673], [5.147, 9.051, 6.375], [6.316, 6.795, 1.637], [5.729, 0.407, 1.356], [2.725, 7.936, 8.959], [2.64, 7.694, 5.971], [7.559, 1.685, 3.971], [1.223, 9.338, 0.827], [2.577, 1.066, 10.035], [0.785, 4.161, 8.636], [0.889, 1.125, 7.993], [8.344, 10.466, 2.121], [3.272, 10.417, 1.892], [3.592, 3.145, 1.036], [1.859, 3.003, 3.176], [5.702, 6.935, 9.276], [2.284, 8.347, 3.146], [7.452, 8.454, 4.718], [1.231, 3.767, 6.021], [10.386, 8.784, 9.586], [5.294, 9.747, 9.485], [9.666, 9.989, 7.332], [6.883, 4.598, 5.228], [3.056, 10.462, 7.992], [3.499, 5.264, 10.095], [5.506, 8.971, 3.124], [8.631, 5.736, 8.69], [9.884, 2.114, 2.803], [3.875, 4.899, 2.995], [9.523, 10.434, 4.53], [7.615, 1.679, 0.241], [0.884, 9.481, 5.453], [6.232, 4.463, 0.043], [2.948, 1.369, 5.356]], "Si": [[8.084, 1.618, 9.518], [3.358, 3.409, 2.601], [0.297, 10.747, 4.65], [9.225, 9.653, 8.84], [1.883, 9.675, 2.267], [2.422, 1.048, 8.393]], "Y": [[10.045, 4.873, 10.185], [2.295, 3.33, 10.145], [4.357, 7.15, 2.533], [1.278, 8.67, 7.558], [8.618, 3.797, 4.125], [7.754, 8.272, 2.386], [10.497, 2.646, 7.195], [7.549, 4.212, 7.36], [3.327, 9.756, 10.37], [5.33, 0.017, 7.605], [5.816, 2.627, 1.281], [4.483, 7.093, 7.003]]}}, "structure_relaxed_by_dft": {"cubic_cell_side_angstrom": 10.832, "positions_angstrom": {"Al": [[8.102, 7.094, 7.783], [1.738, 2.484, 4.959], [10.199, 6.351, 5.856], [8.849, 0.783, 3.236], [7.329, 10.766, 0.734], [9.923, 6.244, 2.806], [4.834, 10.557, 2.671], [1.531, 7.943, 4.665], [4.196, 3.688, 7.105], [0.069, 8.081, 0.335], [5.358, 4.647, 4.194], [8.658, 9.372, 5.841], [6.378, 8.425, 9.811], [7.267, 1.386, 5.67], [1.523, 5.026, 7.23], [7.103, 5.275, 1.376], [5.242, 5.253, 9.672], [4.531, 1.811, 4.894], [0.238, 3.24, 2.264], [7.088, 6.538, 5.01], [2.632, 6.767, 10.289], [5.954, 9.489, 4.898]], "O": [[7.243, 10.501, 6.051], [5.349, 6.448, 4.5], [9.141, 7.671, 6.431], [5.684, 1.858, 6.265], [8.832, 0.121, 9.678], [10.496, 4.632, 3.119], [5.483, 4.286, 8.185], [8.366, 6.272, 3.726], [0.606, 6.519, 7.094], [8.836, 5.351, 1.159], [3.238, 5.182, 7.295], [6.581, 4.167, 2.71], [6.789, 6.571, 6.782], [4.485, 2.34, 3.159], [3.34, 2.376, 8.001], [0.558, 3.512, 0.587], [4.322, 3.675, 5.318], [8.499, 2.434, 6.266], [9.43, 4.805, 6.046], [3.518, 7.754, 0.616], [0.112, 6.934, 4.332], [9.931, 7.711, 1.765], [6.818, 1.417, 8.567], [0.323, 1.416, 5.193], [7.23, 9.047, 0.349], [9.005, 2.884, 9.058], [5.17, 0.195, 4.332], [7.849, 8.63, 8.67], [0.903, 10.635, 3.133], [0.874, 6.574, 10.665], [5.132, 9.035, 6.372], [6.301, 6.783, 1.63], [5.723, 0.392, 1.341], [2.737, 7.908, 8.932], [2.642, 7.681, 5.949], [7.537, 1.684, 3.954], [1.221, 9.335, 0.811], [2.595, 1.056, 10.014], [0.78, 4.178, 8.621], [0.873, 1.142, 8.009], [8.328, 10.439, 2.119], [3.263, 10.416, 1.896], [3.588, 3.109, 1.02], [1.857, 2.99, 3.172], [5.7, 6.915, 9.266], [2.266, 8.332, 3.128], [7.433, 8.439, 4.713], [1.235, 3.771, 6.007], [10.363, 8.756, 9.566], [5.291, 9.732, 9.464], [9.659, 9.967, 7.307], [6.862, 4.587, 5.223], [3.027, 10.424, 7.969], [3.501, 5.247, 10.091], [5.484, 8.958, 3.122], [8.602, 5.722, 8.695], [9.87, 2.105, 2.796], [3.872, 4.881, 2.975], [9.499, 10.419, 4.524], [7.622, 1.677, 0.257], [0.885, 9.462, 5.434], [6.24, 4.447, 0.046], [2.941, 1.353, 5.346]], "Si": [[8.076, 1.621, 9.51], [3.354, 3.388, 2.583], [0.294, 10.734, 4.643], [9.208, 9.629, 8.817], [1.873, 9.668, 2.257], [2.414, 1.042, 8.372]], "Y": [[10.028, 4.867, 10.167], [2.28, 3.312, 10.125], [4.339, 7.133, 2.526], [1.291, 8.671, 7.538], [8.6, 3.787, 4.126], [7.741, 8.257, 2.387], [10.474, 2.655, 7.179], [7.525, 4.186, 7.352], [3.326, 9.743, 10.354], [5.312, 0.025, 7.592], [5.82, 2.611, 1.277], [4.465, 7.085, 7.006]]}}, "run_times": ["melt and quench on the learned potential PET-MAD-S 1.6 (with VASP's single points, to correct its pressure), 6 runs (98 to 103 atoms): 3,946 to 10,079 s each on 4 vCPUs (AMD EPYC, Intel Xeon).", "r²SCAN+rVV10 relaxation in VASP, 6 runs (98 to 103 atoms): 182 to 971 s each on 16 vCPUs (AMD EPYC, Intel Xeon).", "r²SCAN response to a field in VASP, 4 runs (98 to 103 atoms): 651 to 2,184 s each on 16 vCPUs (AMD EPYC, Intel Xeon).", "r²SCAN+rVV10 force constants in VASP, 4 runs (98 to 103 atoms): 382 to 686 s each on 16 vCPUs (AMD EPYC, Intel Xeon).", "r²SCAN+rVV10 elastic constants in VASP, 6 runs (98 to 103 atoms): 591 to 958 s each on 16 vCPUs (AMD EPYC, Intel Xeon).", "HSE06 levels in VASP, 4 runs (98 to 103 atoms): 174 to 217 s each on 16 vCPUs (AMD EPYC, Intel Xeon).", "r²SCAN optical spectrum in VASP, 4 runs (98 to 103 atoms): 581 to 638 s each on 16 vCPUs (AMD EPYC, Intel Xeon)."]}